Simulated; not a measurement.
{"formula": "ZrSi2", "space_group": "Fddd", "property": "Bader charges", "method": {"name": "r²SCAN, with Bader's analysis of the density", "program": "our DFT code", "known_error": "In our tests on over 100 crystals, our DFT code's and VASP's mean charges of an element differed by 0.01 e in the median, and by about 0.3 e at most, in perchlorates, where our DFT code's match a calculation with all the electrons."}, "notes": ["A Bader charge is not an oxidation state: in a salt it's usually smaller, and in an alloy it also counts how the atoms share the space.", "Our own script averages the atoms' charges, and gives any maximum of the density on a bond between two like atoms of a non-metal or metalloid to those atoms.", "Electrons between the atoms, as in an electride, count as an atom's unless the density has a maximum there."], "values": {"mean_charges_e": {"Zr": 1.38, "Si": -0.69}, "mean_basin_volumes_Å3": {"Zr": 13.8, "Si": 18.0}}, "structure": {"origin_choice": 2, "cell": {"a": 5.105, "b": 8.697, "c": 8.968}, "sites": [["Zr", "8a", 0.125, 0.125, 0.125], ["Si", "16f", 0.125, 0.4723, 0.125]], "relaxed_in": "r²SCAN", "starting_structure": "a calculated one from the Alexandria database"}, "ground_state": {"method": "r²SCAN", "program": "our DFT code", "energy_above_hull_meV_per_atom": 131, "magnetic_order": "none"}, "notes_on_the_results": {"notes": ["The remaining notes are on the crystal's structure and ground state.", "The crystal lies 131 meV per atom above another structure of this formula, a measured one (COD 1532424) in space group Cmcm."]}, "run_times": {"this_property": ["Our DFT code, r²SCAN single point with Bader charges (6 atoms, 864 k-points): 16 s on 4 vCPUs (AMD EPYC)."]}}